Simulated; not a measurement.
{"formula": "BaPd2Sn", "space_group": "Pmmn", "property": "relaxed structure and formation energy", "method": {"name": "r²SCAN", "program": "dft", "known_error": "On alloys and other crystals with few anions or none in our tests, it missed measured formation enthalpies by 0.05 eV per atom and volumes by 1.5% on average. Its competing phases and elements may have used any of our builds. Put on one zero, their energies agreed within 0.13 meV per atom in nine of ten, but about one magnetic run in fifty ended in another state."}, "notes": ["A learned potential took the relaxation's first steps, and DFT finished it. No distortion of lower symmetry was looked for, except any that an order of spins or orbitals brings, so the crystal may be unstable against one.", "The values with spin–orbit coupling rest on a further run, with no atom moved. All the others leave it out.", "The hull is built from a list of measured and predicted phases of these elements, in the same method. Most of those were relaxed by a learned potential and then loosely by DFT, which in a few left the potential's cell as it was.", "In our tests the cohesive energies of 22 transition metals missed by 0.4 eV per atom on average, and a compound carries its elements' errors in proportion.", "The states at the Fermi level are averaged over about 0.1 eV.", "The formation energy is relative to bcc Ba, fcc Pd (ferromagnetic in r²SCAN, unlike the real metal; the moments lower that metal by about 10 meV per Pd atom) and grey Sn.", "Our list of phases has no other structure of this formula, so none was compared.", "r²SCAN puts grey tin, the reference for Sn, about 0.1 eV per atom too far below white tin, the metal (against the real difference in Mehl et al., arXiv:2010.07168). So a metal's formation energy can be about 0.1 eV too high for each Sn atom, as our fit to measured intermetallics also finds, with a wide scatter. That changes its energy above the hull only where elemental Sn is a competing phase."], "structure": {"origin_choice": 2, "cell": {"a": 4.673, "b": 7.26, "c": 6.122}, "sites": [["Ba", "2a", 0.25, 0.25, 0.1408], ["Pd", "4e", 0.25, 0.057, 0.616], ["Sn", "2b", 0.25, 0.75, 0.3644]], "relaxed_in": "r²SCAN", "before_relaxation": {"source": "a calculated one from the Alexandria database", "space_group": "Pmmn", "origin_choice": 2, "cell": {"a": 4.682, "b": 7.38, "c": 6.154}, "sites": [["Ba", "2a", 0.25, 0.25, 0.1394], ["Pd", "4e", 0.25, 0.0563, 0.6194], ["Sn", "2b", 0.25, 0.75, 0.3676]]}}, "values": {"formation_energy_eV_per_atom": -0.756, "energy_above_hull_meV_per_atom": 0, "cohesive_energy_eV_per_atom": 4.13, "band_gap_eV": 0.0, "states_at_fermi_level_per_eV_per_atom": 0.63, "unenhanced_sommerfeld_coefficient_mJ_per_K2_per_mol_of_atoms": 1.48, "density_g_per_cm3": 7.5, "volume_Å3_per_atom": 25.96, "magnetic_order": "none", "formation_energy_with_spin_orbit_eV_per_atom": -0.752, "band_gap_with_spin_orbit_eV": 0.0, "states_at_fermi_level_with_spin_orbit_per_eV_per_atom": 0.63, "dimensions_of_bonding": 3, "is_polar": false, "nearest_neighbours_Å": {"Pd–Sn": 2.71, "Ba–Pd": 3.23}, "neighbours": {"Ba": "8 Pd (2 at 3.23, 2 at 3.51 and 4 at 3.56 Å) and 6 Sn (2 at 3.83 and 4 at 3.88 Å)", "Pd": "3 Sn (1 at 2.71 and 2 at 2.73 Å), 3 Pd (1 at 2.80 and 2 at 2.86 Å) and 4 Ba (1 at 3.23, 1 at 3.51 and 2 at 3.56 Å)", "Sn": "6 Pd (2 at 2.71 and 4 at 2.73 Å) and 6 Ba (2 at 3.83 and 4 at 3.88 Å) [distorted icosahedron]"}, "lowest_mixture_of_other_formulas": [{"formula": "BaPd4Sn2", "space_group": "I4/mcm", "share_of_atoms": 0.438, "formation_energy_eV_per_atom": -0.66, "structure_is_from": "Alexandria"}, {"formula": "BaPdSn", "space_group": "P2_1/c", "share_of_atoms": 0.375, "formation_energy_eV_per_atom": -0.83, "structure_is_from": "OQMD"}, {"formula": "BaPd2", "space_group": "Fd-3m", "share_of_atoms": 0.188, "formation_energy_eV_per_atom": -0.648, "structure_is_from": "the Materials Project"}], "energy_above_that_mixture_meV_per_atom": -34}, "notes_on_the_results": {"notes": ["The relaxed crystal is itself among the listed phases, one from Alexandria.", "No lower state came from starting with parallel or opposed spins."]}, "run_times": {"relaxation_and_ground_state": ["The learned potential PET-MAD, first guess at the structure, which DFT may not use (8 atoms): 14 s on 4 vCPUs (AMD EPYC).", "r²SCAN single point, 10 runs (8 atoms): from 8 s (160 k-points, light settings) to 25 s (420 k-points) on 4 vCPUs (AMD EPYC), summing to 2.9 min.", "r²SCAN single point, 2 runs (16 atoms, 96 k-points, spin-polarised, light settings): 12 to 13 s each on 16 vCPUs (AMD EPYC).", "r²SCAN relaxation, 2 runs (8 atoms, 5 steps): 9 s (200 k-points) and 11 s (420 k-points) on 16 vCPUs (AMD EPYC).", "r²SCAN single point with band energies (8 atoms, 240 k-points, bands at 210 k-points): 11 s on 16 vCPUs (AMD EPYC).", "r²SCAN single point with density of states (8 atoms, 108 k-points, 864-point k-mesh for the density of states): 10 s on 16 vCPUs (AMD EPYC).", "r²SCAN+SOC single point with density of states (8 atoms, 108 k-points, 864-point k-mesh for the density of states): 39 s on 16 vCPUs (AMD EPYC).", "Together these used 40 vCPU-minutes."]}}